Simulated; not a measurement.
{"material": "amorphous Hf₃₅Ti₃₄Sc₃₁ oxide", "family": "amorphous high-κ oxides", "design": {"base": "Ti", "second": "Hf", "second_percent": 35, "third": "Sc", "third_percent": 31, "fourth": null, "fourth_percent": 0, "nitrogen": 0}, "nominal_atomic_percent": {"Hf": 12.3, "O": 64.85, "Sc": 10.9, "Ti": 11.95}, "method": "One cell of this glass, which learned potentials quenched from the melt and DFT then relaxed. One cell's values scatter about the glass's. Springs kept the hot anions from pairing. So fast a quench leaves more disorder than a real glass has, and the composition may really crystallise or unmix. VASP then calculated the cells in r²SCAN+rVV10 at one k-point, without spin. A cell counts as relaxed if no force is over 0.15 eV/Å. A learned potential proposes how the ions follow a strain or a field, and directions in which it slides are pinned. That can leave one cell's modulus a fifth too high. The moduli are Voigt's averages, an upper bound. Neighbours are counted within 1.32 times the cation's usual distance to its three nearest anions, and their means are over the cations. The mean bond length averages each kind of bond's median. The formation energy is from the elements' crystals and molecules, whose runs had their own cutoff and k-meshes, with no correction. The electrons' responses are plain r²SCAN's. The spectrum is of independent electrons on a finer mesh, with the empty bands raised by HSE06's shift. Tauc's line is fitted where α is 30,000 to 200,000 per cm, and no gap is given where it ends well below the cells' lowest transitions. The index is at 633 nm, from ε∞ in a finite field, with that spectrum's dispersion.", "check_against_measurements": {"summary": "Against measurements on dense films and bulk glasses of oxides and oxynitrides, this method's mean error, and its root-mean-square error in a change, were: density 1% low and 5% (45 cases); Young's modulus 18% low and 21% (29 cases); index 1% high and 3% (34 cases); dielectric constant κ 3% low and 37% (76 cases); Tauc gap 13% low and 23% (31 cases, and 1 with no value). Over amorphous materials of all sorts, they were 1% high and 2% for 50 bond lengths, and 1% high and 13% for 53 coordination numbers. No formation energy or thermal conductivity was compared.", "properties": {"density": {"bar": "met", "least_change_taken_as_resolved": "12%"}, "Young's modulus": {"bar": "missed, with an error in a change of 21% (23% among films), against a bar of 11% and 64% for predicting no change", "least_change_taken_as_resolved": "26%"}, "refractive index": {"bar": "missed, with an error in a change of 4.1% among films, against a bar of 3.5% and 19% for predicting no change", "least_change_taken_as_resolved": "7%"}, "dielectric constant κ": {"bar": "missed, with an error in a change of 37% (45% among films), against a bar of 15% and 90% for predicting no change", "least_change_taken_as_resolved": "57%"}, "Tauc gap": {"bar": "missed, with an error in a change of 23%, against a bar of 9% and 39% for predicting no change", "least_change_taken_as_resolved": "26%"}, "mean bond length": {"bar": "missed, with an error in a change of 2.7% among films, against a bar of 2% and 22% for predicting no change", "least_change_taken_as_resolved": "4%"}, "mean coordination number": {"bar": "missed, with an error in a change of 13% (15% among films), against a bar of 10% and 69% for predicting no change", "least_change_taken_as_resolved": "17%"}}}, "atoms_in_the_cell": {"Hf": 12, "O": 66, "Sc": 12, "Ti": 12}, "density_g_per_cm3": 6.074, "youngs_modulus_gpa": 158.375, "mean_coordination": 6.306, "mean_bond_length_angstrom": 2.075, "formation_energy_ev_per_atom": -3.621, "bulk_modulus_gpa": 146.176, "shear_modulus_gpa": 60.017, "failures": [], "structure_from_the_learned_potential": {"cubic_cell_side_angstrom": 10.577, "positions_angstrom": {"Hf": [[0.666, 2.173, 2.558], [3.752, 7.93, 5.98], [6.561, 1.538, 4.397], [1.638, 10.393, 4.943], [7.7, 8.065, 1.086], [4.931, 9.059, 2.922], [4.573, 0.218, 7.514], [10.232, 7.471, 5.764], [9.244, 4.0, 5.799], [3.22, 5.453, 8.578], [0.314, 9.793, 0.815], [8.205, 2.699, 1.215]], "O": [[1.354, 7.968, 0.953], [2.207, 3.637, 5.699], [6.318, 7.415, 2.498], [3.289, 1.412, 8.594], [5.868, 1.182, 8.772], [3.133, 9.184, 4.245], [5.446, 2.925, 5.374], [5.429, 8.287, 4.782], [0.066, 1.167, 4.345], [7.903, 10.434, 4.392], [1.488, 5.269, 0.096], [2.43, 2.952, 1.524], [1.567, 8.288, 6.019], [8.661, 6.514, 1.997], [0.201, 5.456, 6.035], [4.549, 6.914, 9.792], [5.392, 8.648, 7.267], [8.274, 7.575, 5.204], [5.793, 5.551, 4.645], [7.115, 2.531, 2.775], [0.264, 6.885, 3.946], [3.158, 9.352, 7.361], [9.486, 8.194, 10.326], [4.784, 5.173, 1.726], [0.76, 2.196, 9.336], [10.117, 9.524, 5.186], [7.661, 8.095, 7.795], [7.491, 1.214, 0.192], [8.958, 3.064, 9.529], [4.835, 0.772, 3.296], [1.689, 5.624, 2.522], [3.104, 1.047, 6.018], [10.164, 2.491, 7.034], [4.683, 1.547, 0.574], [9.567, 1.132, 2.083], [9.772, 0.083, 9.878], [10.146, 3.621, 1.3], [0.431, 3.817, 3.846], [5.936, 0.273, 6.017], [9.099, 9.223, 1.989], [3.943, 3.688, 7.614], [7.112, 4.285, 0.45], [9.84, 5.461, 9.336], [6.277, 9.692, 1.514], [3.54, 9.792, 1.463], [4.772, 9.504, 9.555], [7.209, 9.277, 9.874], [8.214, 2.32, 5.344], [2.375, 1.362, 3.511], [3.456, 4.291, 3.556], [8.652, 0.152, 7.688], [8.713, 4.854, 4.06], [6.986, 6.714, 10.11], [5.914, 4.606, 8.818], [2.16, 7.225, 8.763], [0.796, 9.607, 3.009], [3.873, 4.414, 10.253], [4.26, 6.205, 6.99], [2.994, 6.493, 4.646], [1.53, 4.329, 8.342], [1.517, 0.788, 1.178], [7.802, 4.683, 6.978], [1.578, 9.564, 9.655], [10.318, 8.202, 7.874], [0.861, 0.232, 7.02], [3.806, 7.433, 2.356]], "Sc": [[3.175, 8.434, 10.419], [0.461, 7.007, 9.816], [7.945, 4.827, 9.046], [1.973, 2.429, 7.474], [5.59, 4.554, 6.614], [1.872, 7.763, 2.993], [4.632, 2.68, 9.301], [10.137, 5.357, 2.61], [7.499, 6.4, 3.808], [3.604, 2.502, 4.711], [6.951, 9.033, 5.95], [9.436, 0.838, 5.99]], "Ti": [[6.02, 0.282, 10.566], [4.456, 5.886, 3.479], [9.716, 1.581, 8.782], [1.388, 9.252, 7.851], [5.642, 5.37, 0.059], [9.512, 10.233, 3.43], [8.822, 9.163, 8.775], [3.392, 0.984, 1.826], [0.381, 4.033, 9.812], [5.98, 8.108, 8.957], [2.876, 4.629, 1.445], [1.649, 4.994, 4.657]]}}, "structure_relaxed_by_dft": {"cubic_cell_side_angstrom": 10.563, "positions_angstrom": {"Hf": [[0.662, 2.174, 2.554], [3.75, 7.924, 5.964], [6.551, 1.536, 4.394], [1.644, 10.383, 4.937], [7.689, 8.048, 1.083], [4.925, 9.064, 2.922], [4.546, 0.237, 7.487], [10.217, 7.474, 5.761], [9.243, 3.992, 5.778], [3.255, 5.448, 8.56], [0.301, 9.769, 0.821], [8.2, 2.681, 1.216]], "O": [[1.348, 7.948, 0.967], [2.212, 3.658, 5.706], [6.308, 7.407, 2.497], [3.258, 1.412, 8.596], [5.846, 1.184, 8.75], [3.137, 9.174, 4.242], [5.435, 2.927, 5.35], [5.426, 8.263, 4.769], [0.068, 1.165, 4.326], [7.892, 10.412, 4.391], [1.474, 5.262, 0.128], [2.437, 2.937, 1.533], [1.566, 8.285, 6.0], [8.657, 6.513, 1.989], [0.194, 5.464, 6.039], [4.544, 6.901, 9.771], [5.37, 8.666, 7.25], [8.266, 7.573, 5.201], [5.792, 5.539, 4.643], [7.1, 2.537, 2.768], [0.262, 6.871, 3.94], [3.141, 9.351, 7.337], [9.478, 8.184, 10.31], [4.795, 5.17, 1.72], [0.747, 2.19, 9.341], [10.112, 9.518, 5.176], [7.634, 8.058, 7.796], [7.477, 1.207, 0.189], [8.929, 3.054, 9.511], [4.845, 0.734, 3.29], [1.691, 5.604, 2.538], [3.095, 1.064, 6.013], [10.167, 2.5, 7.018], [4.67, 1.524, 0.574], [9.556, 1.131, 2.069], [9.752, 0.074, 9.859], [10.139, 3.61, 1.309], [0.427, 3.81, 3.861], [5.924, 0.275, 6.002], [9.07, 9.233, 1.972], [3.954, 3.674, 7.604], [7.11, 4.27, 0.436], [9.829, 5.449, 9.33], [6.261, 9.666, 1.494], [3.516, 9.766, 1.469], [4.748, 9.482, 9.538], [7.192, 9.268, 9.845], [8.205, 2.313, 5.339], [2.379, 1.359, 3.509], [3.47, 4.286, 3.535], [8.64, 0.134, 7.666], [8.7, 4.845, 4.044], [6.985, 6.711, 10.103], [5.892, 4.639, 8.804], [2.159, 7.205, 8.745], [0.789, 9.588, 3.009], [3.868, 4.404, 10.254], [4.282, 6.207, 6.976], [2.993, 6.486, 4.639], [1.549, 4.324, 8.356], [1.503, 0.784, 1.178], [7.796, 4.675, 6.963], [1.569, 9.53, 9.649], [10.291, 8.192, 7.845], [0.856, 0.233, 7.006], [3.803, 7.422, 2.349]], "Sc": [[3.181, 8.415, 10.418], [0.47, 6.99, 9.815], [7.934, 4.824, 9.025], [1.952, 2.434, 7.461], [5.6, 4.549, 6.6], [1.871, 7.75, 2.991], [4.604, 2.665, 9.309], [10.123, 5.352, 2.598], [7.49, 6.391, 3.807], [3.588, 2.523, 4.699], [6.94, 9.025, 5.944], [9.431, 0.841, 5.977]], "Ti": [[6.012, 0.268, 10.543], [4.468, 5.894, 3.468], [9.698, 1.576, 8.779], [1.385, 9.238, 7.843], [5.649, 5.357, 0.053], [9.5, 10.222, 3.426], [8.807, 9.148, 8.762], [3.371, 0.976, 1.818], [0.386, 4.031, 9.812], [5.965, 8.094, 8.928], [2.892, 4.615, 1.464], [1.636, 5.004, 4.654]]}}, "run_times": ["melt and quench on the learned potential PET-MAD-S 1.6 (with VASP's single points, to correct its pressure), 6 runs (97 to 102 atoms): 6,705 to 11,415 s each on 4 vCPUs (AMD EPYC).", "r²SCAN+rVV10 relaxation in VASP, 6 runs (97 to 102 atoms): 357 to 2,553 s each on 16 vCPUs (AMD EPYC, Intel Xeon).", "r²SCAN response to a field in VASP, 4 runs (97 to 102 atoms): 2,453 to 3,285 s each on 16 vCPUs (AMD EPYC, Intel Xeon).", "r²SCAN+rVV10 force constants in VASP, 4 runs (97 to 102 atoms): 913 to 1,153 s each on 16 vCPUs (AMD EPYC).", "r²SCAN+rVV10 elastic constants in VASP, 6 runs (97 to 102 atoms): 990 to 2,849 s each on 16 vCPUs (AMD EPYC, Intel Xeon).", "HSE06 levels in VASP, 4 runs (97 to 102 atoms): 291 to 411 s each on 16 vCPUs (AMD EPYC).", "r²SCAN optical spectrum in VASP, 4 runs (97 to 102 atoms): 854 to 1,921 s each on 16 vCPUs (AMD EPYC, Intel Xeon)."]}